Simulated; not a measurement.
{"formula": "GaPSeS3", "space_group": "P1", "property": "point defect", "of": {"defect": "F on Se's site"}, "method": {"name": "HSE06 supercell at one k-point, with the atoms held where r²SCAN left them after a search in PBEsol, and corrected for its size", "program": "VASP 6.6.1, with our DFT code for the band gap and the permittivities, and pydefect 0.10.1 for the correction"}, "notes": ["Charges from +1 to −1 were calculated, in a supercell of 48 atoms whose images lie 11.2 Å apart. There, at one mean-value k-point, away from Γ, VASP relaxed eleven defect structures with PBEsol, and then, with r²SCAN, the best at each charge that the defect held. A relaxation stops, often at its first step in the second functional, once it is predicted to gain under 4 meV more in the first or 8 meV in the second, and that gain is counted. One that runs out of steps may have up to 50 meV left. The size correction (after Kumagai and Oba) uses a static permittivity of 7.6 to 9.2 by axis.", "Only the nearest neighbours are listed, so longer bonds may be left out.", "The remaining notes are on the crystal's structure and ground state.", "The gap in r²SCAN is typically 20 to 30% too narrow, by our tests."], "caution": "Some of these results are doubtful; see the notes after them.", "structure": {"cell": {"a": 5.611, "b": 5.718, "c": 5.937, "alpha": 117.49, "beta": 118.06, "gamma": 90.1}, "sites": [["Ga", "1a", 0, 0, 0], ["P", "1a", 0.2567, 0.7616, 0.5057], ["Se", "1a", 0.8854, 0.4092, 0.2509], ["S", "1a", 0.1543, 0.0935, 0.7446], ["S", "1a", 0.3552, 0.8577, 0.2605], ["S", "1a", 0.5937, 0.6569, 0.7444]], "relaxed_in": "r²SCAN", "starting_structure": "a calculated one from the Open Quantum Materials Database"}, "values": {"host_band_gap_eV": 3.14, "stable_charges": [1, -1], "transition_levels": [{"charges": "+1/-1", "above_valence_band_eV": 1.67, "below_conduction_band_eV": 1.47}]}, "ground_state": {"method": "r²SCAN", "program": "our DFT code", "energy_above_hull_meV_per_atom": 3, "magnetic_order": "none"}, "notes_on_the_results": {"notes": ["VASP then ran HSE06 on three of the defect's structures and on the perfect cell, with the atoms held. Those are the states that were stable in r²SCAN or might become so, and the hybrid hasn't tested any other charge. The valence-band top is the perfect cell's highest level, moved by r²SCAN's step from its k-point to the true top, and the gap of 3.1 eV is HSE06's by our DFT code.", "As the Fermi level rises through the gap, the defect's charge goes from +1 to −1. (+1/−1) lies 1.67 eV above the valence-band top and 1.47 eV below the conduction-band bottom. It takes more than one electron at once (negative U), and there the charge 0 lies 0.25 eV higher.", "Counting from the valence-band top, the study from r²SCAN's energies, in the same gap, has (+1/−1) at 1.57 eV.", "At a charge of +1, it has 1 P at 1.59 Å, where Se had 1 P at 2.21 Å and 1 Ga at 2.41 Å (of which 1 Ga is now 3.86 Å away), and lies 0.7 Å off the site, and one Ga atom has moved 1.2 Å away from the defect's site. At a charge of −1, it has 1 Ga at 1.78 Å, where Se had 1 P at 2.21 Å and 1 Ga at 2.41 Å (of which 1 P is now 2.87 Å away), and lies 1.0 Å off the site.", "HSE06 often makes so wide a gap too narrow, by a few tenths of an eV or, in the widest, by over 2 eV, so levels may lie further from one edge or both than is given, and one just inside the true gap may be missed."], "on_the_method": {"known_error": "Twenty donors' levels were 0.13 eV from measured ones on average, but the eight deeper than 0.1 eV were 0.3 off and the worst 1.2."}}, "run_times": {"this_property": ["Our DFT code, r²SCAN single point (6 atoms, 4×4×4 k-mesh): 14 s on 4 vCPUs (Intel Xeon).", "Our DFT code, HSE06 single point with band energies (6 atoms, 4×4×4 k-mesh, bands at 2 k-points): 35 s on 16 vCPUs (AMD EPYC).", "Our DFT code, r²SCAN single point with band energies (6 atoms, 5×5×5 k-mesh, bands at 4 k-points): 23 s on 4 vCPUs (Intel Xeon).", "Our DFT code, r²SCAN DFPT Γ-point phonons, permittivity and Born charges with their ground state (6 atoms, 120 k-points, further k-points of its own for the field's response): 30 s on 16 vCPUs (AMD EPYC).", "pydefect, finite-size charge corrections, 12 runs: 2 to 4 s each on 4 vCPUs (AMD EPYC), summing to 37 s.", "Its runs, timed or not, include those on the perfect crystal, and the semilocal search for the defect's structures."]}}